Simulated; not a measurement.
{"formula": "InRuO4", "space_group": "P2_1/c", "property": "barrier to an ion's migration", "of": {"ion": "In", "charge": 3, "mechanism": "vacancy", "path": "the easiest"}, "method": {"name": "HSE06 in a supercell, on paths from nudged elastic bands in the learned potential PET-OMat", "program": "The DFT code, with UPET 0.3.1 and ASE 3.30 for the paths", "known_error": "In our tests on 21 barriers of charged defects in insulators, nearly all of them vacancies, HSE06 missed the measured one by 0.16 eV on average and was too low in 17, where r²SCAN missed by 0.13 eV; none of those had a charge of over 2, for which supercells err more; none of those tests was on a magnet."}, "notes": ["The barrier is the least energy, above the lowest form of one isolated vacancy, at which the hops that were found join into an endless path. The energy to make the vacancy, its binding to other defects, and zero-point motion are left out.", "The potential's own figures and the size corrections come from structures that the learned potential PET-OMat relaxed and DFT didn't. The potential was trained on PBE, and has no notion of charge.", "Each energy has its own size correction, for the strain between the defect and its periodic copies, which the potential finds in a cell of 288 atoms. By a sum over point charges, the charge's interaction with its copies makes the barrier too high by about 1.4 eV divided by the static permittivity, which wasn't calculated.", "HSE06 samples the supercell's whole zone with a mesh of 5 k-points.", "The search follows a limited number of forms and hops, and can miss a lower path.", "Fixed settings of the search for hops, unless a run says otherwise: BFGS relaxes the defect's forms to 0.015 eV/Å or for 150 steps, whichever comes first. Each hop is first relaxed halfway along, in up to 5 of the roomiest ways past the atoms in between. Only hops that may bear on a barrier, and a few more, get a band, by one of those ways. Another way gets one only if its middle lies below that band's top, so a lower way can be missed. A band starts with 5 to 9 images between its ends, and has springs of 1 eV/Å² and the improved tangent. FIRE moves it to 0.3 eV/Å or for 25 steps, and then, with its top image climbing and looser limits for the others, to 0.04 eV/Å or for 80 steps. A band that passes a resting place is split there. A top image that hasn't settled is then moved on its own, by BFGS. A hop is given up if its ends relax to other places, if over 0.12 eV/Å is left on its top image, or if an atom jumps over 2.2 Å between images. In a larger cell BFGS relaxes each form and saddle to 0.01 eV/Å or for 110 steps, with a saddle kept from moving along its unstable mode, or along its band if none is found. It counts as lost there if its fastest atom's distance to one of its 4 nearest neighbours changes by over 0.3 Å. Any band still running 120 minutes into the search is stopped, and so is any relaxation at 180 minutes.", "Fixed settings of the denser bands in PET-OMat: up to 12 hops that still have no saddle, and may decide the easiest path or the barrier that was asked for, get such bands from two starts, and keep the lower. Those have 7 to 35 images between their ends, whatever number the run has set, and springs of 5 eV/Å². FIRE moves them whole for up to 250 steps, and only then do their top images climb, by BFGS. They are given up 220 minutes into the search, and in this potential the search's other two limits on time are 180 minutes longer than usual.", "Fixed settings of DFT's correction of a hop: it takes up to 10 quasi-Newton steps, which start from the potential's force constants and move no atom over 0.2 Å. They end once the next is predicted to change the energy by under 0.02 eV, or 0.06 after the last that is allowed, and that change is added. A saddle whose first forces reach 0.15 eV/Å (rms) is also tested by a step off it, if any step is left. HSE06 takes its own such steps after the semilocal functional's, from that one's geometry and force constants wherever it has settled the cell.", "The remaining notes are on the crystal's structure and ground state.", "r²SCAN can choose the wrong magnetic order, or give one to a crystal that really has none."], "caution": "Some of these results are doubtful; see the notes after them.", "values": {"barrier_eV": 1.76, "path_crosses_the_crystal": "in the bc plane", "hops_calculated_in_DFT": [{"between": "two In sites", "length_Å": 3.66, "direction": "along ⟨011⟩", "saddle_above_the_lowest_form_eV": 1.76}], "neighbours_of_the_moving_ion": {"at_the_limiting_saddle": "4 O at 1.94 to 2.26 Å", "nearest_other_atom_there": "O at 2.83 Å", "nearest_O_there_had_they_not_moved": "1.53 to 2.47 Å", "nearest_O_when_it_is_on_its_lattice_site": "6 at 2.10 to 2.23 Å"}, "size_correction_in_the_barrier_eV": 0.07, "by_the_learned_potential_alone": {"barrier_eV": 1.69, "energies_along_the_limiting_hop_without_size_correction_eV": [0.0, 0.7, 1.39, 1.61, 1.38, 1.03, 0.52, 0.14, 0.0], "limiting_hop_bows_by_Å": 1.0}}, "structure": {"cell": {"a": 5.678, "b": 4.74, "c": 5.579, "beta": 110.56}, "sites": [["In", "2a", 0, 0, 0], ["Ru", "2d", 0.5, 0, 0.5], ["O", "4e", 0.1721, 0.1656, 0.377], ["O", "4e", 0.3704, 0.7123, 0.679]], "relaxed_in": "r²SCAN", "starting_structure": "a calculated one from the Alexandria database"}, "ground_state": {"method": "r²SCAN", "program": "dft", "energy_above_hull_meV_per_atom": 5, "magnetic_order": "antiferromagnetic"}, "notes_on_the_results": {"notes": ["The supercell has 96 atoms and repeats every 11.0 Å, with the crystal's lattice held. The vacancy is made by removing In³⁺, against a uniform background charge, so no polaron goes with it. A real vacancy may take a lower charge than that. The lattice is r²SCAN's, and HSE06's own could give another barrier. The potential has no notion of charge, so its own energies may be those of another charge.", "For comparison, r²SCAN by the DFT code puts the limiting saddle 1.82 eV above the same form of the vacancy, with the same correction for the cell's size, where HSE06 has 1.76.", "The supercell's net moment is 0.0 μB with the vacancy at rest, and 0.0 at the saddle. Each was started from one pattern of spins, and other states of the spins or orbitals, which weren't searched, could shift the barrier.", "On the vacancy as r²SCAN had relaxed it, HSE06 found forces of 0.33 eV/Å (rms), and took 1 step, which moved atoms by up to 0.05 Å. On the saddle as r²SCAN had relaxed it, HSE06 found forces of 0.32 eV/Å (rms), and took 2 steps, which moved atoms by up to 0.06 Å.", "Of 5 candidate hops, the potential has a finished band for 4. The search dropped 1 of the 5 beforehand, for lying over about 5 eV halfway or for sliding to another resting place. With no correction for the cell's size, it has the limiting hop's top at 1.61 eV. The lowest hops that this calculation left to the potential are one of 4.74 Å along b, with its top at 2.59 eV; one of 5.58 Å along c, at 3.86 eV; one of 5.68 Å along a, at 4.15 eV.", "HSE06's barrier was sought only for the easiest path. In the semilocal functional, the easiest path takes 1.82 eV, and joining hops into one network in all three directions takes 4.01 eV, by a calculation that rests partly on structures which only the potential relaxed. The search tries no hop longer than 6.3 Å, and the 4.01 eV hop is nearly that long, so it may have missed a lower path.", "To the potential this lattice is squeezed, with a mean pressure of 5.8 GPa, which can shift its own values. PET-OMat takes no spins as input, and learned mostly from parallel ones.", "In the supercell the potential has 1.61 eV for the saddle that limits its own easiest path, and on the same structures, with no atom moved, a second potential, MACE-MPA-0, has 1.63 eV.", "The remaining notes are on the crystal's structure and ground state.", "Without a U, the gap in r²SCAN of a compound with moments on an open d shell can be several times too narrow.", "The ground state leaves out spin–orbit coupling, which is strong on Ru, and can change or remove the moments, and with them the order and any gap."]}, "run_times": {"this_property": ["PBEsol+U single point (24 atoms, 8 k-points, spin-polarised): 12 s on 4 vCPUs (Intel Xeon Platinum 8488C).", "HSE06 single point, 2 runs (24 atoms, 12 k-points, spin-polarised): 26 s each on 16 vCPUs (AMD EPYC).", "HSE06 single point, 6 runs (95 atoms, 5 k-points, spin-polarised, charged cell): 2.4 to 3.4 min each on 32 vCPUs (AMD EPYC), summing to 18 min.", "r²SCAN single point (24 atoms, 12 k-points, spin-polarised): 11 s on 4 vCPUs (AMD EPYC).", "r²SCAN single point, 8 runs (95 atoms, 5 k-points, spin-polarised, charged cell): 28 to 49 s each on 16 vCPUs (AMD EPYC), summing to 5.3 min.", "The learned potential PET-OMat, relaxations and nudged elastic bands for a vacancy's hops, then single points of the smaller cell in MACE-MPA-0 (95 atoms, at least 4 paths, minima and saddles relaxed again with 287 atoms): 5.2 min on 16 vCPUs (AMD EPYC).", "The learned potential PET-OMat, finite-difference Hessian to precondition DFT's steps, 2 runs (95 atoms): 90 to 93 s each on 4 vCPUs (AMD EPYC).", "Together these used 13 vCPU-hours."]}}